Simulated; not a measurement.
{"formula": "ZnS", "space_group": "P6_3mc", "property": "relaxed structure and ground state", "method": {"name": "PBEsol", "program": "dft", "in_general": "The crystal is relaxed with density functional theory in a plane-wave PAW code, using PBEsol, a GGA functional, with spin. DFT starts from a learned potential's guess (PET-MAD or PET-OMat) where that lies near the starting structure, and from the starting structure too where the guess goes far. A few collinear magnetic orders are tried wherever a moment survives, and the relaxation keeps the starting symmetry unless such an order lowers it. All this is at 0 K, for perfectly ordered crystals, without zero-point energy, spin–orbit coupling, a Hubbard U or long-range dispersion forces."}, "values": {"volume_Å3_per_atom": 19.22, "density_g_per_cm3": 4.21, "formation_energy_eV_per_atom": -0.819, "band_gap_eV": 2.16, "least_direct_gap_eV": 2.16, "magnetic_order": "none"}, "structure": {"cell": {"a": 3.782, "c": 6.206}, "sites": [["Zn", "2b", "1/3", "2/3", 0], ["S", "2b", "1/3", "2/3", 0.3743]], "relaxed_in": "PBEsol", "starting_structure": "a measured one from the Crystallography Open Database", "before_relaxation": {"space_group": "P6_3mc", "cell": {"a": 3.823, "c": 6.261}, "sites": [["Zn", "2b", "1/3", "2/3", 0], ["S", "2b", "1/3", "2/3", 0.3748]]}}, "measured": ["Measured at an unlisted temperature: a = 3.823 Å and c = 6.261 Å (Kisi and Elcombe, Acta Crystallographica C, 1989; COD 1100044). The relaxed volume is 3.0% smaller. In the measured cell, the relaxed fractional coordinates put every atom within 0.01 Å of its measured place."], "notes_on_the_results": {"notes": ["Relaxed ZnS: space group P6_3mc, 4 atoms in the primitive cell, 19.22 Å³ per atom, 4.21 g/cm³", "Neighbours: Zn has 4 S at 2.32 Å [ZnS₄ tetrahedron]. S has 4 Zn at 2.32 Å. The shortest Zn–Zn distance is 3.78 Å.", "Formation energy: −0.819 eV per atom, from hcp Zn (space group P6_3/mmc) and orthorhombic S₈ (space group Fddd).", "Magnetism: no moments survive from a start with parallel spins.", "Band gap (PBEsol): 2.16 eV, direct, at Γ."]}, "run_times": {"this_calculation": ["PBEsol single point, 2 runs (4 atoms): 3 s (600 k-points) and 9 s (144 k-points, spin-polarised) on 4 vCPUs (Intel Xeon).", "PBEsol relaxation (4 atoms, 144 k-points, 4 steps): 31 s on 4 vCPUs (Intel Xeon).", "PBEsol single point with band energies, 2 runs (4 atoms, 144 k-points): 3 s (bands at 3 k-points) and 8 s (bands at 88 k-points) on 4 vCPUs (Intel Xeon).", "Together these used 3.6 vCPU-minutes."]}}